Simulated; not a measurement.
{"formula": "Cu3O2(AsF6)", "space_group": "C2/m", "property": "orbital make-up of the electronic states", "method": {"name": "r²SCAN+U+rVV10 (U = 3 eV on Cu), with Löwdin's projections of the states", "program": "our DFT code", "known_error": "In our tests on eleven compounds of Cr to Ni, VASP's U, which acts on other orbitals than our DFT code's, gave the d states 1 to 9 points more of the valence edge, in one made the lowest empty state another band's, and moved the d states' centre up by up to 0.4 eV and the anion's p down by up to 0.6 in the five where those were compared, while another choice of orbitals often changes a share by 10 to 60% of itself."}, "notes": ["Our DFT code projects the states on free atoms' orbitals, made orthogonal by Löwdin's method, and our own script averages over energy, so counts and shares are approximate.", "A shell's centre is the mean energy of the middle 80% of its filled states, over all its element's atoms, and its marks are the means around their 10% and 90% points. Its count includes its share of the bonds, so a formally empty shell has one too.", "What a shell has below the lowest energy that is counted, as in the 2s bands of N, O and F, is left out, so its count can be short.", "Energies are from the Fermi level, and states are counted down to −12 eV, or −17 for As 4s. A shell may have gaps between its marks, so its centre is a mean and needn't be a level. Weight in a distant band can pull a mark far out, and the centre too.", "The U lowers the filled states of the shell that it acts on and raises the empty ones, so these figures depend on its size.", "Densities of states are of both spins, and are converged to about 5%, except beside narrow peaks and in dips. Those at the Fermi level are averaged over about 0.1 eV, so beside a steep edge they take in its tail.", "The rest of the states lies in shells that aren't named, such as most elements' outer s, or in no orbital, as between the atoms. Most metals' empty p shells aren't projected on, so their neighbours' counts and shares take in part of that weight.", "The remaining notes are on the crystal's structure and ground state.", "r²SCAN+U+rVV10 can choose the wrong magnetic order, or give one to a crystal that really has none."], "caution": "The crystal's structure or ground state is in some doubt; see the notes after the results.", "values": {"filled_shells": {"Cu 3d": {"electrons_per_atom": 9.4, "centre_eV": -3.33, "lower_mark_eV": -5.6, "upper_mark_eV": -1.3}, "As 4s": {"electrons_per_atom": 0.6, "centre_eV": -13.06, "lower_mark_eV": -13.1, "upper_mark_eV": -11.3}, "As 4p": {"electrons_per_atom": 0.9, "centre_eV": -9.29, "lower_mark_eV": -9.5, "upper_mark_eV": -7.7}, "O 2p": {"electrons_per_atom": 5.2, "centre_eV": -3.39, "lower_mark_eV": -6.3, "upper_mark_eV": -0.8}, "F 2p": {"electrons_per_atom": 5.4, "centre_eV": -6.35, "lower_mark_eV": -8.9, "upper_mark_eV": -4.9}}, "states_at_the_fermi_level_per_eV_per_atom": 0.051, "mean_states_per_eV_per_atom_in_ranges_from_the_fermi_level": {"−1.5 to 0 eV": 0.35, "−0.3 to 0 eV": 0.28, "0 to 0.3 eV": 0.057, "0 to 1.5 eV": 0.11}, "shares_at_the_fermi_level_percent": {"Cu 3d": 55, "O 2p": 27, "F 2p": 2, "As 4s": 1, "the rest": 15}, "states_at_the_fermi_level_per_eV_per_atom_of_its_element": {"Cu 3d": 0.11, "As 4s": 0.003, "As 4p": 0.001, "O 2p": 0.083, "F 2p": 0.002}}, "structure": {"cell": {"a": 10.271, "b": 6.162, "c": 4.99, "beta": 90.27}, "sites": [["Cu", "2a", 0, 0, 0], ["Cu", "4e", 0.25, 0.25, 0], ["As", "2d", 0, 0.5, 0.5], ["O", "4i", 0.1691, 0, 0.9045], ["F", "4i", 0.4034, 0, 0.207], ["F", "8j", 0.099, 0.2997, 0.3636]], "relaxed_in": "r²SCAN+U+rVV10 (U = 3 eV on Cu)", "starting_structure": "a calculated one from the Alexandria database"}, "ground_state": {"method": "r²SCAN+U+rVV10", "program": "our DFT code", "energy_above_hull_meV_per_atom": 216, "magnetic_order": "ferromagnetic", "kind_of_order_is_decided_in_this_method": false}, "notes_on_the_results": {"notes": ["Within 1.5 eV of the Fermi level the density of states, per eV and atom and averaged over about 0.1 eV, is highest (0.47) at −1.20 eV. Within 1.5 eV of the Fermi level it is lowest (0.000) at +1.30 eV.", "The remaining notes are on the crystal's structure and ground state.", "The crystal's strongest bonds, judged by their lengths, formed layers before its relaxation, and now form a three-dimensional network.", "The magnetic order is undecided, since the lowest states are too close to rank with confidence.", "The gap depends on the order: in r²SCAN+U+rVV10 and on the same k-points, another state, with opposed spins and no net moment, has a gap that is 0.12 eV wider.", "The electrons with a U may settle in several states, and this is the lowest that a search found in this cell.", "The crystal comes out as a metal with its U, which suits insulators: a U favours moments, and an order of charges or orbitals that would open a gap can be missed."]}, "run_times": {"this_property": ["Our DFT code, r²SCAN+U+rVV10 single point with density of states (12 atoms, 6×6×6 k-mesh, 13×13×13 k-mesh for the density of states, spin-polarised): 84 s on 16 vCPUs (AMD EPYC)."]}}